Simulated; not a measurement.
{"reaction": "MoOBr4 + H2 → Mo(O)HBr3 + HBr", "what": "Exchange of Br in tetrabromooxomolybdenum with H2, in the gas", "about": "Each species is calculated as one uncharged molecule in vacuum, in its lowest form found, whatever its form in a real solid, liquid or vapour. Molecules are chosen to fill series, and some have never been made.", "series": ["Exchange of X in Mo(O)X4 with H2, in the gas", "Exchange of Br in MoOBr4 with a co-reactant, in the gas"], "method": {"program": "The DFT code, in Gaussian basis sets, with all electrons and scalar relativity (X2C).", "structures": "Shapes, conformers and spins were searched with the learned potential OrbMol-v2. The lowest few of each spin were then relaxed in PBE0-D3(BJ), which also gave the harmonic vibrations. That used x2c-TZVPPall on C and H, and the energies' basis on other atoms.", "energies": "Single points on those structures, each with a search for lower electronic states, in x2c-TZVPPall (quadruple zeta from K on) with added diffuse functions, and with no counterpoise correction. Open shells are unrestricted, and so is a singlet where that lowers it. Each species has the spin that is lowest in ωB97M-V, which is the main method. ωB97M(2) is a double hybrid.", "CCSD(T)": "On restricted Hartree–Fock orbitals, in x2c-TZVPPall, plus MP2's change on going to x2c-QZVPPall with added diffuse functions. Hf to Hg instead have cc-pwCVTZ-PP and cc-pwCVQZ-PP, with core potentials. The valence is correlated, with any shells just under it, and the rest is frozen. It isn't extrapolated to a complete basis.", "thermal_terms": "An ideal gas at 1 bar, of rigid rotors with PBE0-D3(BJ)'s unscaled harmonic vibrations. The entropy of modes under about 100 cm⁻¹ is damped by Grimme's formula. Only one conformer counts, so entropies and free energies of floppy molecules are rough. All the methods share these terms, and the spin–orbit shift.", "charges_and_bond_orders": "Intrinsic charges and spin populations come from the DFT code's own form of intrinsic atomic orbitals, and bond orders are Wiberg–Mayer indices in similar orbitals.", "spin_orbit_coupling": "Its shift is that of self-consistent two-component PBE0, in a triple-zeta basis with spin–orbit core potentials on heavy atoms. A light degenerate radical has its first-order lowering instead, and a free F, Cl or Br atom has its hydride's shift plus that lowering (an atom's from the DFT code's built-in PBE atom)."}, "check_against_measurements": "This reaction counts as unchecked, as the check had too few cases like it. On 30 measured exchange enthalpies (nearly all the mean, per ligand, of replacing all of a centre's halides, methyls or hydrides with HF or water), ωB97M-V is off by a mean of 5 kJ/mol (11%), and passes the marks that were set beforehand.", "check_of_the_search": "Of 139 random reactions that were searched again, with 2.5 times the effort and other random starts, 0 of 263 species and 2 of 32 saddles came out over 4 kJ/mol lower. The largest fall in a barrier was 41 kJ/mol (13%). The reaction enthalpies moved by a mean of 0.1 kJ/mol (0.04%). That leaves out 1 whose repeat hadn't ended.", "products_less_reactants": {"enthalpy_at_298_K_kJ_per_mol": {"ωB97M-V": 24.5, "PBE0-D3(BJ)": 39.9, "r²SCAN-D4": 57.3, "ωB97M(2)": 47.0, "CCSD(T)": 34.4}, "agreement": "The 5 values agree on its sign. They span 33 kJ/mol, or 134% of ωB97M-V's.", "its_parts_kJ_per_mol": {"ωB97M-V electronic energy": 20.2, "spin–orbit shift": 0.7, "PBE0-D3(BJ) zero-point energy": 8.1, "heating to 298 K": -4.5}, "PBE0-D3(BJ)_entropy_at_298_K_J_per_mol_K": 41, "ωB97M-V_Gibbs_energy_at_1_bar_kJ_per_mol": {"298 K": 12, "500 K": 4, "700 K": -3}, "D3(BJ)_dispersion's_part_of_PBE0's_value_kJ_per_mol": 8.2}, "barrier": {"path": "One step, in the reactant's spin, in which one molecule of the co-reactant binds to the centre, and passes a hydrogen to the leaving ligand's donor atom. No other mechanism was searched, and one may be faster.", "search": "It's the lowest found in 16 tries with the learned potential OrbMol-v2, refined in PBE0-D3(BJ). It was followed downhill to both sides in PBE0-D3(BJ) too.", "check_against_measurements": "This kind of step is unchecked, as the check had no such case. A check on 9 measured activation energies (of β-hydride elimination from alkyls of B, Al and Ga, and of the decay of SiH4, Si2H6 and GeH4) missed its marks, as only 5 gave a saddle in PBE0. With ωB97M-V added for such saddles, 9 of the same cases give one, and ωB97M-V is off by a mean of 10 kJ/mol (6.3%), and most on Si2H6, whose saddle lies under its products. Its changes between like molecules are 83% off, and too few are clear for a verdict.", "from_the_separate_reactants_to_the_saddle_without_tunnelling": {"enthalpy_at_298_K_kJ_per_mol": {"ωB97M-V": 115.8, "PBE0-D3(BJ)": 105.2, "r²SCAN-D4": 112.9, "ωB97M(2)": 119.1, "CCSD(T)": 111.3}, "agreement": "The 5 values agree on its sign. They span 14 kJ/mol, or 12% of ωB97M-V's.", "its_parts_kJ_per_mol": {"ωB97M-V electronic energy": 114.6, "spin–orbit shift": 0.2, "PBE0-D3(BJ) zero-point energy": 9.5, "heating to 298 K": -8.5}, "PBE0-D3(BJ)_entropy_at_298_K_J_per_mol_K": -113, "ωB97M-V_Gibbs_energy_at_1_bar_kJ_per_mol": {"298 K": 150, "500 K": 174, "700 K": 199}, "D3(BJ)_dispersion's_part_of_PBE0's_value_kJ_per_mol": -5.9}, "saddle_in_PBE0-D3(BJ)": {"imaginary_wavenumber_cm⁻¹": 56, "breaking": [{"bond": "H–H", "length_Å": 1.049, "order": 0.28}, {"bond": "Mo–Br", "length_Å": 2.948, "order": 0.38}], "forming": [{"bond": "Br–H", "length_Å": 1.587, "order": 0.58}, {"bond": "Mo–H", "length_Å": 1.737, "order": 0.52}], "moving_hydrogen's_intrinsic_charge_e": 0.13, "centre's_intrinsic_charge_e": 1.19, "atoms_Å": "Mo 0.000 0.000 0.000; O -1.134 -1.059 -0.553; Br 2.244 -1.679 -0.913; Br 0.941 2.174 -0.792; Br -1.644 1.375 1.139; Br 0.931 -0.796 2.069; H 0.477 0.050 -1.669; H 1.200 -0.708 -1.609"}}, "rates": {"method": "Transition-state theory for this one path, with no tunnelling or recrossing, for a free precursor molecule in 100 Pa of the co-reactant. It's capped where the step or its reverse would outrun the collisions of hard spheres 5 Å across. It's the forward rate alone, in the high-pressure limit, so a small molecule at a reactor's pressure can be far slower, and a surface far faster. The rates aren't checked against measurements, and an error of 10 kJ/mol changes one 8-fold at 300 °C. The methods share their entropies, whose error can be tenfold too, and isn't in the spread.", "200 °C": {"log10_of_the_rate_per_s": {"ωB97M-V": -8.8, "PBE0-D3(BJ)": -7.7, "r²SCAN-D4": -8.5, "ωB97M(2)": -9.2, "CCSD(T)": -8.3}, "spread_across_methods_in_powers_of_ten": 1.5, "in_ωB97M-V": {"set_by": "the saddle", "ΔH_kJ_per_mol": 113, "log10_of_the_prefactor_of_exp(−ΔH/RT)_per_s": 3.6}}, "300 °C": {"log10_of_the_rate_per_s": {"ωB97M-V": -6.6, "PBE0-D3(BJ)": -5.6, "r²SCAN-D4": -6.3, "ωB97M(2)": -6.9, "CCSD(T)": -6.2}, "spread_across_methods_in_powers_of_ten": 1.3, "in_ωB97M-V": {"set_by": "the saddle", "ΔH_kJ_per_mol": 112, "log10_of_the_prefactor_of_exp(−ΔH/RT)_per_s": 3.6}}, "400 °C": {"log10_of_the_rate_per_s": {"ωB97M-V": -5.0, "PBE0-D3(BJ)": -4.2, "r²SCAN-D4": -4.8, "ωB97M(2)": -5.3, "CCSD(T)": -4.7}, "spread_across_methods_in_powers_of_ten": 1.1, "in_ωB97M-V": {"set_by": "the saddle", "ΔH_kJ_per_mol": 111, "log10_of_the_prefactor_of_exp(−ΔH/RT)_per_s": 3.6}}}, "species": [{"species": "MoOBr4", "name": "tetrabromooxomolybdenum", "formula": "Br4MoO", "spin": "singlet", "starts_relaxed": {"by the learned potential": 16, "by DFT, until clearly higher": 3}, "in_PBE0-D3(BJ)": {"bonds_to_the_centre": [{"ligand": "O", "count": 1, "distances_Å": {"Mo–O": 1.633}, "bond_order": 2.02, "relaxed_force_constant_N_per_m": 942, "ligand's_intrinsic_charge_e": -0.33}, {"ligand": "Br", "count": 4, "distances_Å": {"Mo–Br": 2.439}, "bond_order": 0.89, "relaxed_force_constant_N_per_m": 161, "ligand's_intrinsic_charge_e": -0.24}], "angles_degrees": {"Br–Mo–Br": [87, 152], "Br–Mo–O": [104]}, "centre's_charge_e": {"intrinsic": 1.3, "Bader": 2.18}, "dipole_moment_D": 0.3, "highest_filled_level_eV": -7.97, "orbital_gap_eV": 2.43, "zero_point_energy_kJ_per_mol": 18.4, "entropy_at_298_K_J_per_mol_K": 423, "strongest_harmonic_infrared_bands_[cm⁻¹,km/mol]": [[229, 10], [256, 1], [306, 281], [1089, 92]], "atoms_Å": "Mo 0.000 0.000 0.000; O -1.100 -0.859 -0.847; Br 2.135 -1.019 -0.592; Br 0.615 1.818 -1.506; Br -1.334 1.645 1.208; Br 0.180 -1.197 2.117"}}, {"species": "H2", "name": "hydrogen", "formula": "H2", "smiles": "[H][H]", "spin": "singlet"}, {"species": "Mo(O)HBr3", "name": "tribromohydridooxomolybdenum", "formula": "HBr3MoO", "spin": "singlet", "starts_relaxed": {"by the learned potential": 16, "by DFT, until clearly higher": 3}, "in_PBE0-D3(BJ)": {"bonds_to_the_centre": [{"ligand": "O", "count": 1, "distances_Å": {"Mo–O": 1.641}, "bond_order": 1.99, "relaxed_force_constant_N_per_m": 920, "ligand's_intrinsic_charge_e": -0.38}, {"ligand": "H", "count": 1, "distances_Å": {"Mo–H": 1.66}, "bond_order": 0.74, "relaxed_force_constant_N_per_m": 237, "ligand's_intrinsic_charge_e": -0.09}, {"ligand": "Br", "count": 3, "distances_Å": {"Mo–Br": 2.418}, "bond_order": 0.92, "relaxed_force_constant_N_per_m": 185, "ligand's_intrinsic_charge_e": -0.23}], "angles_degrees": {"Br–Mo–Br": [97, 140], "Br–Mo–H": [72, 135], "Br–Mo–O": [103, 118], "H–Mo–O": [107]}, "centre's_charge_e": {"intrinsic": 1.22, "Bader": 2.06}, "dipole_moment_D": 0.57, "highest_filled_level_eV": -8.01, "orbital_gap_eV": 3.27, "zero_point_energy_kJ_per_mol": 37.0, "entropy_at_298_K_J_per_mol_K": 395, "strongest_harmonic_infrared_bands_[cm⁻¹,km/mol]": [[284, 40], [303, 127], [658, 9], [1084, 123], [2046, 14]], "atoms_Å": "Mo 0.000 0.000 0.000; O 1.194 0.556 0.979; H 0.057 0.890 -1.401; Br -1.670 1.743 0.138; Br -1.385 -1.805 0.806; Br 1.211 -1.273 -1.662"}}, {"species": "HBr", "name": "hydrogen bromide", "formula": "HBr", "smiles": "Br", "spin": "singlet"}], "run_times": ["search over shapes, conformers and spins, with the learned potential OrbMol-v2, 4 runs (2 to 6 atoms): 10 to 25 s each on 4 vCPUs (AMD EPYC).", "PBE0-D3(BJ) relaxations and vibrations, in the DFT code (6 atoms): 777 s on 8 vCPUs (AMD EPYC).", "single points in four functionals, with PBE0's charges and bond orders, in the DFT code, 2 runs (6 to 8 atoms): 118 to 243 s each on 8 vCPUs (AMD EPYC).", "PBE0-D3(BJ) relaxations and vibrations, in the DFT code, 3 runs (2 to 6 atoms): 3 to 665 s each on 4 vCPUs (AMD EPYC).", "single points in four functionals, with PBE0's charges and bond orders, in the DFT code, 3 runs (2 to 6 atoms): 10 to 135 s each on 4 vCPUs (AMD EPYC).", "PBE0 single points without and with spin–orbit coupling, in the DFT code, 5 runs (2 to 8 atoms): 3 to 37 s each on 4 vCPUs (AMD EPYC).", "CCSD(T) in a triple-zeta basis, and MP2 in a quadruple-zeta one, in the DFT code, 3 runs (6 to 8 atoms): 71 to 198 s each on 16 vCPUs (AMD EPYC).", "CCSD(T) in a triple-zeta basis, and MP2 in a quadruple-zeta one, in the DFT code, 2 runs (2 atoms): 3 s each on 4 vCPUs (AMD EPYC).", "search for the saddle point, with the learned potential OrbMol-v2 (8 atoms): 89 s on 4 vCPUs (AMD EPYC).", "PBE0-D3(BJ) saddle search and vibrations, in the DFT code (8 atoms): 900 s on 8 vCPUs (AMD EPYC)."]}